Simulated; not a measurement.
{"formula": "Ba3CeVS6", "space_group": "R-3c", "property": "electric field gradients and quadrupole couplings", "method": {"name": "r²SCAN+rVV10", "program": "dft", "known_error": "In our tests on 74 crystals, none a known magnet or with a U, 83 quadrupole couplings lay typically 10% from the measured ones, but small ones can be far off, and in four salts with nearly degenerate d orbitals Fe's Mössbauer splittings were mostly 1.6 to 3 times too large."}, "notes": ["The gradients are for atoms at rest. Vzz is the tensor's principal value of largest size. A coupling is the size of eQVzz/h, for the isotope's tabulated quadrupole moment Q (Stone, IAEA, INDC(NDS)-0833, 2021).", "Spin–orbit coupling is left out, which can move the gradients at and beside Ce. In our tests it moved some heavy elements' by next to nothing, and Bi's in Bi₂Se₃ by over half.", "The gradients are those of the magnetic state, whose order, uneven filling of the orbitals or slight distortion can give a site a gradient or an asymmetry that the structure's symmetry forbids. Where it makes a site's atoms differ, the largest is given. An NQR line leaves out the hyperfine field of that order, which would split it.", "The remaining notes are on the crystal's structure and ground state.", "r²SCAN leaves the 4f electron of trivalent Ce at the Fermi level, which can make an insulator a metal. A partly filled 4f shell has several states in r²SCAN, and a calculation can end in one that is up to 0.1 eV per atom above the lowest.", "Beside the open 4f shell of trivalent Ce, Eu or Yb, the gap in r²SCAN+rVV10 usually opens at the 4f levels, and was 4 to 8 times too narrow in our tests on five oxides.", "r²SCAN+rVV10 can choose the wrong magnetic order, or give one to a crystal that really has none."], "caution": "The crystal's structure or ground state is in some doubt; see the notes after the results.", "structure": {"cell": {"a": 12.006, "c": 13.65}, "sites": [["Ba", "18e", 0.3767, 0, 0.25], ["Ce", "6a", 0, 0, 0.25], ["V", "6b", 0, 0, 0], ["S", "36f", 0.0244, 0.1785, 0.3879]], "relaxed_in": "r²SCAN+rVV10", "starting_structure": "a guess, made by putting other elements into another crystal's structure, and relaxing or resizing it with learned potentials"}, "values": {"sites": {"Ba": {"Vzz_1e21_V_per_m2": 5.84, "asymmetry": 0.48, "isotope": "137Ba", "quadrupole_coupling_size_MHz": 33.3, "highest_NQR_line_MHz": 17.3}, "Ce": {"Vzz_1e21_V_per_m2": null}, "V": {"Vzz_1e21_V_per_m2": 2.51, "asymmetry": 0.0, "Vzz_axis": "along c", "isotope": "51V", "quadrupole_coupling_size_MHz": 3.15, "highest_NQR_line_MHz": 0.676}, "S": {"Vzz_1e21_V_per_m2": 2.16, "asymmetry": 0.18, "isotope": "33S", "quadrupole_coupling_size_MHz": 3.62, "highest_NQR_line_MHz": 1.82}}}, "ground_state": {"method": "r²SCAN+rVV10", "program": "dft", "energy_above_hull_meV_per_atom": 0, "magnetic_order": "ferromagnetic", "kind_of_order_is_decided_in_this_method": false}, "notes_on_the_results": {"notes": ["In 10²¹ V/m², Vzz comes out as −26.1 (asymmetry 0.00) at Ce. That isn't given as a value, since the f shell may be partly filled, and this calculation can't be relied on for which of its orbitals are filled.", "By Löwdin's projections, V's d orbitals hold 3.66 electrons, and dxy + dx²−y² − (dxz + dyz)/2 − dz² is +0.22, with z along the axis of Vzz. These counts move charge from anions to cations, so they compare only between sites with like neighbours, and to about 0.03 electron. A positive imbalance makes Vzz more positive, but uneven p orbitals, which aren't counted, often outweigh it.", "The remaining notes are on the crystal's structure and ground state.", "The magnetic order is undecided, since the lowest states are too close to rank with confidence.", "The V ions lie on a symmetry axis and, by a rough count from the net moment, may have their d level partly filled, and no run started from a Jahn–Teller distortion that alternates from ion to ion. So r²SCAN+rVV10 could have missed a gap that needs such a distortion, or an order of the orbitals or charges."]}, "run_times": {"this_property": ["r²SCAN+rVV10 single point with electric field gradients, 2 runs (22 atoms, spin-polarised): 2.9 min (160 k-points) and 4.2 min (500 k-points) on 16 vCPUs (Intel Xeon).", "r²SCAN+rVV10 single point (22 atoms, 160 k-points, spin-polarised): 75 s on 16 vCPUs (AMD EPYC).", "Together these used 2.2 vCPU-hours."]}}